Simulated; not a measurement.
{"formula": "C20H16Cl2N4O8Pt", "space_group": "P-1", "property": "spin–orbit splittings at the band edges", "method": {"name": "r²SCAN with spin–orbit coupling", "program": "dft", "known_error": "In our tests on 11 semiconductors with no atom heavier than tellurium, r²SCAN's split-off energies were typically 5% under the measured ones (in Carrier and Wei, arXiv:cond-mat/0403409), while its gaps are usually too narrow, and its spin splittings have had only one test against measurement (Sakano et al., arXiv:1205.3005)."}, "notes": ["The bands, and so the gap, were made self-consistent with spin–orbit coupling, with no atom moved.", "The crystal has an inversion, which with time reversal keeps every level twofold, so no band's spins are split.", "Coordinates of k are in the reciprocal axes of the conventional cell.", "The remaining notes are on the crystal's structure and ground state.", "In a crystal of molecules, the gap in r²SCAN+rVV10 was typically 35 to 45% narrower than by G₀W₀ in our tests.", "With spin–orbit coupling a gap in r²SCAN+rVV10 is usually too narrow, so it needn't be nearer the real one than the gap without."], "values": {"r²SCAN_gap_without_the_coupling_eV": 2.7, "r²SCAN_gap_with_the_coupling_eV": 2.57, "valence_top_at": "zone-boundary point k = (0, 0.5, 0)", "conduction_bottom_at": "zone-boundary point k = (0.5, 0, −0.5)", "valence_spin_splitting_meV": 0, "valence_spin_splitting_coefficient_α_eV_Å": 0, "conduction_spin_splitting_meV": 0, "conduction_spin_splitting_coefficient_α_eV_Å": 0}, "structure": {"cell": {"a": 7.684, "b": 8.562, "c": 9.003, "alpha": 73.1, "beta": 86.58, "gamma": 64.17}, "sites": [["N", "2i", 0.1041, 0.8888, 0.8245], ["N", "2i", 0.1983, 0.0952, 0.925], ["H", "2i", 0.0325, 0.6729, 0.8895], ["H", "2i", 0.1133, 0.5963, 0.6424], ["H", "2i", 0.2481, 0.772, 0.4395], ["H", "2i", 0.247, 0.1549, 0.121], ["H", "2i", 0.307, 0.0147, 0.498], ["H", "2i", 0.3766, 0.188, 0.5769], ["H", "2i", 0.4429, 0.3131, 0.9925], ["H", "2i", 0.4989, 0.3419, 0.7124], ["Pt", "1a", 0, 0, 0], ["C", "2i", 0.0857, 0.7504, 0.7979], ["C", "2i", 0.1358, 0.7059, 0.6602], ["C", "2i", 0.1912, 0.9769, 0.7202], ["C", "2i", 0.2119, 0.8036, 0.5485], ["C", "2i", 0.2435, 0.9384, 0.5804], ["C", "2i", 0.2437, 0.0943, 0.777], ["C", "2i", 0.2748, 0.1674, 0.0002], ["C", "2i", 0.3503, 0.1834, 0.6971], ["C", "2i", 0.3861, 0.2543, 0.928], ["C", "2i", 0.4191, 0.2676, 0.7726], ["O", "2i", 0.092, 0.5275, 0.1622], ["O", "2i", 0.2521, 0.5154, 0.3855], ["O", "2i", 0.3311, 0.247, 0.3153], ["O", "2i", 0.4223, 0.4717, 0.1617], ["Cl", "2i", 0.2744, 0.4417, 0.2558]], "relaxed_in": "r²SCAN+rVV10", "starting_structure": "a measured one from the Crystallography Open Database"}, "ground_state": {"method": "r²SCAN+rVV10", "program": "dft", "energy_above_hull_meV_per_atom": 545, "magnetic_order": "none"}, "notes_on_the_results": {"notes": ["Without the coupling, neither edge is a threefold level that lies clear of the other bands, so no split-off energy is given."]}, "run_times": {"this_property": ["r²SCAN single point, 2 runs (51 atoms): 9 s (3×3×3 k-mesh) and 32 s (100 k-points) on 16 vCPUs (Intel Xeon).", "r²SCAN single point with band energies, 3 runs (51 atoms, 3×3×3 k-mesh): from 18 s (bands at 30 k-points) to 69 s (bands at 107 k-points) on 16 vCPUs (Intel Xeon), summing to 1.9 min.", "r²SCAN+SOC single point with band energies (51 atoms, 3×3×3 k-mesh, with a search for the band edges over many further k-points): 33 s on 16 vCPUs (Intel Xeon).", "Together these used 51 vCPU-minutes."]}}